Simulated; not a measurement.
{"formula": "VMnSi4", "space_group": "C2/m", "property": "magnetic ground state among collinear orders", "method": {"name": "r²SCAN", "program": "dft", "known_error": "On metals of V to Ni other than oxides and halides in our tests, it told rightly whether a magnet has a net moment or is an antiferromagnet in 82 of 96, made strong magnets' net moments 14% too large on average, and gave moments to 13 of 22 that have no magnetic order. Its competing phases and elements may have used any of our builds. Put on one zero, their energies agreed within 0.13 meV per atom in nine of ten, but about one magnetic run in fifty ended in another state."}, "notes": ["The moments are spins alone, and a site's is that within a sphere whose radius is about 0.4 of its atom's shortest bond.", "A label such as Si2 counts that element's sites, in the structure's order.", "Moments that are too large can reverse the polarisation's sign, as they do in iron.", "In our tests r²SCAN made most magnetic metals' net moments too large, a few by over half. A weak moment can be several times too large, and even a large one may not be real."], "caution": "Some of these results are doubtful; see the notes after them.", "structure": {"cell": {"a": 8.112, "b": 3.128, "c": 6.086, "beta": 112.01}, "sites": [["V", "2a", 0, 0, 0], ["Mn", "2c", 0, 0, 0.5], ["Si", "4i", 0.3349, 0, 0.1721], ["Si", "4i", 0.3381, 0, 0.6649]], "relaxed_in": "r²SCAN", "starting_structure": "a calculated one from the Alexandria database"}, "values": {"magnetic_order": "ferromagnetic", "kind_of_order_is_decided_in_this_method": true, "net_moment_μB_per_formula_unit": 0.67, "magnetisation_T": 0.11, "site_moments_μB": {"V": -0.12, "Mn": 1.03, "Si2": -0.04}, "spin_polarisation_at_fermi_level_percent": -9, "list_of_orders": [{"order": "parallel spins", "energy_meV_per_magnetic_atom": 0}, {"order": "spins opposed in none of the Mn–Mn pairs at 3.13 Å, none at 4.35 Å and all at 6.09 Å", "energy_meV_per_magnetic_atom": 12.6}, {"order": "spins opposed in none of the Mn–Mn pairs at 3.13 Å, all at 4.35 Å and none at 6.09 Å", "energy_meV_per_magnetic_atom": 19.1}, {"order": "spins opposed in none of the Mn–Mn pairs at 3.13 Å, all at 4.35 Å and all at 6.09 Å", "energy_meV_per_magnetic_atom": 22}, {"order": "spins opposed in all of the Mn–Mn pairs at 3.13 Å, half at 4.35 Å and all at 6.09 Å (0.6 μB on Mn)", "energy_meV_per_magnetic_atom": 35}]}, "ground_state": {"method": "r²SCAN", "program": "dft", "energy_above_hull_meV_per_atom": 39}, "notes_on_the_results": {"notes": ["By their coarse meshes of k-points, the list's energies can be several meV off.", "The polarisation is averaged over about 0.1 eV, and is negative since it favours the minority spin.", "This is the lowest state found from 13 collinear starts. The list's distances and energies, per Mn, are from rougher runs with fewer k-points, on the structure relaxed from parallel spins. With the two compared states relaxed and with the full k-points, the best other state (spins opposed in all of the pairs at 3.13 Å, half at 4.35 Å and all at 6.09 Å) lies 5.5 meV per Mn higher. The list leaves out further states, from +35 up.", "The best other state, which lay at +35 meV per Mn in the rougher runs, has relaxed into a structure that differs from the ground state's by a strain of up to 1.7%. A start with parallel spins that is relaxed from there reaches no clearly lower form."]}}